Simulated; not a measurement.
{"formula": "ZrGeCl6", "space_group": "C2/m", "property": "relaxed structure and formation energy", "method": {"name": "r²SCAN+rVV10", "program": "dft", "known_error": "On layered crystals in our tests, it missed measured formation enthalpies by 0.08 eV per atom and volumes by 1.9% on average. Its competing phases and elements may have used any of our builds. Put on one zero, their energies agreed within 0.13 meV per atom in nine of ten, but about one magnetic run in fifty ended in another state."}, "notes": ["The hull is built from a list of measured and predicted phases of these elements, in the same method. Most of those were relaxed by a learned potential and then loosely by DFT, which in a few left the potential's cell as it was.", "In our tests the cohesive energies of 22 transition metals missed by 0.4 eV per atom on average, and a compound carries its elements' errors in proportion.", "A label such as Cl1 counts that element's sites, in the structure's order.", "Our list of phases has no other structure of this formula, so none was compared.", "The gap of a halide in r²SCAN+rVV10 is typically 25 to 35% too narrow, by our tests."], "values": {"formation_energy_eV_per_atom": -1.677, "energy_above_hull_meV_per_atom": 35, "cohesive_energy_eV_per_atom": 3.92, "band_gap_eV": 2.58, "gap_is_direct": false, "least_direct_gap_eV": 2.68, "density_g_per_cm3": 2.99, "volume_Å3_per_atom": 26.13, "magnetic_order": "none", "dimensions_of_bonding": 2, "is_polar": false, "nearest_neighbours_Å": {"Zr–Cl": 2.46, "Ge–Cl": 2.63}, "neighbours": {"Zr": "6 Cl (2 at 2.46 and 4 at 2.48 Å) [ZrCl₆ octahedron]", "Ge": "6 Cl (4 at 2.63 and 2 at 2.65 Å) [GeCl₆ octahedron, angles 82 to 98°]", "Cl1": "1 Zr at 2.46 Å and 1 Ge at 2.65 Å (Zr–Cl–Ge 178°)", "Cl2": "1 Zr at 2.48 Å and 1 Ge at 2.63 Å (Zr–Cl–Ge 95°)"}, "shortest_distances_of_other_pairs_Å": {"Zr–Ge": 3.78}, "lowest_mixture_of_other_formulas": [{"formula": "ZrCl4", "space_group": "P2/c", "share_of_atoms": 0.625, "formation_energy_eV_per_atom": -2.161, "structure_is_from": "the Materials Project"}, {"formula": "GeCl4", "space_group": "P2_1/c", "share_of_atoms": 0.312, "formation_energy_eV_per_atom": -1.155, "structure_is_from": "the Materials Project"}, {"formula": "Ge", "share_of_atoms": 0.062}], "energy_above_that_mixture_meV_per_atom": 35}, "structure": {"cell": {"a": 6.373, "b": 10.812, "c": 6.348, "beta": 107.06}, "sites": [["Zr", "2a", 0, 0, 0], ["Ge", "2d", 0, 0.5, 0.5], ["Cl", "4i", 0.246, 0, 0.7646], ["Cl", "8j", 0.2329, 0.1589, 0.2405]], "relaxed_in": "r²SCAN+rVV10", "before_relaxation": {"source": "a calculated one from the Alexandria database", "space_group": "C2/m", "cell": {"a": 6.45, "b": 12.526, "c": 6.445, "beta": 106.96}, "sites": [["Zr", "2a", 0, 0, 0], ["Ge", "2d", 0, 0.5, 0.5], ["Cl", "4i", 0.2406, 0, 0.7615], ["Cl", "8j", 0.2353, 0.1379, 0.2366]]}}, "notes_on_the_results": {"notes": ["DFT reaches this structure both by itself and after a learned potential has taken the relaxation's first steps. No distortion of lower symmetry was looked for, except any that an order of spins or orbitals brings, so the crystal may be unstable against one.", "Through its 6 Cl, Zr shares edges with 2 Ge, and corners with 2 Ge. Through its 6 Cl, Ge shares edges with 2 Zr, and corners with 2 Zr.", "The strongest bonds, judged by their lengths, form layers, and the shortest contact between those is Cl–Cl at 3.69 Å.", "The formation energy is relative to ω-Zr (lower in r²SCAN+rVV10 than its usual form), diamond Ge and Cl₂ molecules.", "No moments survive from a start with parallel spins.", "The band gap is indirect, from the zone-boundary point k = (0, 0, 0.5) to the zone-boundary point k = (0, 1, 0.5). The least direct gap lies at the zone-boundary point k = (0.5, 0.5, 0). Here k is in the reciprocal axes of the conventional cell."]}, "run_times": {"relaxation_and_ground_state": ["The learned potential PET-MAD, first guess at the structure, which DFT may not use (8 atoms): 9 s on 4 vCPUs (AMD EPYC).", "r²SCAN+rVV10 single point, 2 runs (8 atoms, 36 k-points, spin-polarised): 24 to 25 s each on 4 vCPUs (Intel Xeon).", "r²SCAN+rVV10 relaxation, 3 runs (8 atoms): from 16 s (30 k-points, 5 steps) to 22 s (36 k-points, 6 steps) on 4 vCPUs (Intel Xeon), summing to 57 s.", "r²SCAN+rVV10 relaxation (8 atoms, 192 k-points, 4 steps): 9 s on 16 vCPUs (Intel Xeon).", "r²SCAN+rVV10 single point with band energies (8 atoms, 45 k-points, bands at 84 k-points): 3 s on 16 vCPUs (AMD EPYC).", "r²SCAN+rVV10 single point with band energies (8 atoms, 45 k-points, bands at 39 k-points): 12 s on 4 vCPUs (Intel Xeon).", "Together these used 12 vCPU-minutes."]}}